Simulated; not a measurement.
{"formula": "Ti5NbSb2", "space_group": "P-4m2", "property": "magnetic ordering temperature, exchange couplings and magnons", "method": {"name": "r²SCAN linear response, with a classical Monte Carlo", "program": "The DFT code and UppASD 6.0.2"}, "notes": ["The spins are turned slightly, with all the electrons free to relax, and the energy is mapped on E = −Σ J e·e over pairs of unit vectors, so a positive J favours parallel spins.", "The Curie–Weiss temperature is much rougher than an ordering temperature, and can have the wrong sign where couplings compete.", "A coupling's neighbours are the number of such pairs that an atom of its first site has, on average.", "An element's sites are numbered as they come in the structure.", "The values leave out spin–orbit coupling.", "The remaining notes are on the crystal's structure and ground state.", "r²SCAN can give a metal moments that are too large, or that the real one lacks, and can choose the wrong order."], "caution": "Some of these results are doubtful; see the notes after them.", "values": {"curie_temperature_K": 238, "mean_field_temperature_K": 314, "curie_weiss_temperature_K": 310, "model_keeps_the_order": true, "magnon_bandwidth_meV": 324, "spin_wave_stiffness_meV_Å2": 310, "exchange_stiffness_pJ_per_m": 3.8, "mean_spins_with_what_they_induce_μB": {"Ti1": 0.69, "Ti2": 0.94}, "chief_couplings": [{"pair": "Ti2–Ti2", "distance_Å": 2.6, "neighbours": 1, "J_meV": 19.4}, {"pair": "Ti2–Ti2", "distance_Å": 2.65, "neighbours": 1, "J_meV": 2.2}, {"pair": "Ti2–Ti2", "distance_Å": 3.14, "neighbours": 2, "J_meV": 2.4}, {"pair": "Ti2–Ti2", "distance_Å": 3.29, "neighbours": 2, "J_meV": 2.4}, {"pair": "Ti2–Ti2", "distance_Å": 4.94, "neighbours": 4, "J_meV": 4.3}, {"pair": "Ti2–Ti2", "distance_Å": 5.24, "neighbours": 2, "J_meV": -8.5}, {"pair": "Ti2–Ti2", "distance_Å": 5.24, "neighbours": 2, "J_meV": 0.7}, {"pair": "Ti2–Ti2", "distance_Å": 5.85, "neighbours": 8, "J_meV": {"from": -0.8, "to": 3.9}}, {"pair": "Ti2–Ti2", "distance_Å": 6.09, "neighbours": 2, "J_meV": 4.4}, {"pair": "Ti1–Ti2", "distance_Å": 3.22, "neighbours": 8, "J_meV": 6.3}, {"pair": "Ti1–Ti2", "distance_Å": 4.85, "neighbours": 8, "J_meV": 3.7}]}, "structure": {"cell": {"a": 5.242, "c": 5.225}, "sites": [["Ti", "1a", 0, 0, 0], ["Ti", "4k", 0.2476, 0.5, 0.2591], ["Nb", "1d", 0, 0, 0.5], ["Sb", "2g", 0, 0.5, 0.7568]], "relaxed_in": "r²SCAN", "starting_structure": "a calculated one from the Open Quantum Materials Database"}, "ground_state": {"method": "r²SCAN", "program": "dft", "energy_above_hull_meV_per_atom": 0, "magnetic_order": "ferromagnetic"}, "notes_on_the_results": {"notes": ["In this calculation it is a metal. The moment on Sb (0.13 μB) counts as induced, and not as a spin. Induced moments are by Hirshfeld's partitioning.", "All of one atom's couplings add up to: Ti1 +77.3, Ti2 +82.1 meV. The model fades them out between 12 and 24 Å, and each sum is of the faded ones, though the chief couplings are given whole.", "In the model this order is stable against every small turn, so no spiral, canting or other order lies lower.", "Moments this small change their size as they turn, which the model leaves out, so the temperatures may be wrong by a factor of two or more. Couplings that oppose this order cancel 38% of those that favour it. The Monte Carlo's figure is sensitive to errors in that share.", "The magnons are from linear spin-wave theory without anisotropy. Their stiffness is the geometric mean of three principal values that run from 280 to 370 meV Å². The higher magnons would be broadened by the electrons' spin flips. The model holds these small moments at a fixed size, so its magnons may be far off.", "The response is on a k-mesh of 686 points, with a smearing of 0.1 eV.", "A metal's distant couplings converge slowly. In our test on 142 metals of up to 16 atoms, by the force theorem, a k-mesh 1.5 times as fine, with the couplings faded out by 36 Å, changed the mean-field temperature by a median 1%. It changed those stiffnesses and magnon speeds that we would give as values by a median 3%, and one in ten by over 14%, and it reversed the order's stability against small turns in 9 of the metals."]}, "run_times": {"this_property": ["r²SCAN single point (8 atoms, 5×5×5 k-mesh, spin-polarised, light settings): 14 s on 4 vCPUs (AMD EPYC).", "r²SCAN single point with exchange couplings (8 atoms, 686 k-points, spin-polarised): 18 min on 16 vCPUs (Intel Xeon).", "UppASD, classical Heisenberg Monte Carlo temperature scan with the model's ground state and spin waves (5 spins and 5,046 couplings per cell, supercells of some thousands of spins): 7.8 min on 4 vCPUs (AMD EPYC).", "Together these used 5.3 vCPU-hours."]}}